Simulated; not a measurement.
{"formula": "La6IrSn2", "space_group": "P-62m", "property": "Bader charges", "method": {"name": "r²SCAN, with Bader's analysis of the density", "program": "our DFT code", "known_error": "In our tests on over 100 crystals, our DFT code's and VASP's mean charges of an element differed by 0.01 e in the median, and by about 0.3 e at most, in perchlorates, where our DFT code's match a calculation with all the electrons."}, "notes": ["Sites are numbered by element in the order of the structure's list, and are given only where an element's atoms differ by 0.05 e or more.", "A Bader charge is not an oxidation state: in a salt it's usually smaller, and in an alloy it also counts how the atoms share the space.", "Our own script averages the atoms' charges, and gives any maximum of the density on a bond between two like atoms of a non-metal or metalloid to those atoms.", "Electrons between the atoms, as in an electride, count as an atom's unless the density has a maximum there.", "The values leave out spin–orbit coupling.", "The remaining notes are on the crystal's structure and ground state.", "r²SCAN can give a metal moments that are too large, or that the real one lacks, and can choose the wrong order."], "caution": "The crystal's structure or ground state is in some doubt; see the notes after the results.", "values": {"mean_charges_e": {"La": 1.02, "Ir": -2.37, "Sn": -1.88}, "charges_of_unlike_sites_e": {"La1": 1.11, "La2": 0.94}, "mean_basin_volumes_Å3": {"La": 27.8, "Ir": 35.2, "Sn": 42.0}}, "structure": {"cell": {"a": 8.669, "c": 4.398}, "sites": [["La", "3f", 0.4081, 0, 0], ["La", "3g", 0.7639, 0, 0.5], ["Ir", "1a", 0, 0, 0], ["Sn", "2d", "1/3", "2/3", 0.5]], "relaxed_in": "r²SCAN", "starting_structure": "a calculated one from the Alexandria database"}, "ground_state": {"method": "r²SCAN", "program": "our DFT code", "energy_above_hull_meV_per_atom": 55, "magnetic_order": "antiferromagnetic"}, "notes_on_the_results": {"notes": ["The remaining notes are on the crystal's structure and ground state.", "In its magnetic order, a distortion shifts atoms by up to 0.04 Å, which is averaged out in the structure that is given."]}, "run_times": {"this_property": ["Our DFT code, r²SCAN single point with Bader charges, 2 runs (18 atoms, 198 k-points, spin-polarised): 6.7 to 12 min each on 16 vCPUs (AMD EPYC)."]}}